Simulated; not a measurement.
{"formula": "Ba3Zn2Al4", "space_group": "C2/m", "property": "relaxed structure and formation energy", "method": {"name": "r²SCAN", "program": "dft", "known_error": "On alloys and other crystals with few anions or none in our tests, it missed measured formation enthalpies by 0.05 eV per atom and volumes by 1.5% on average. Its competing phases and elements may have used any of our builds. Put on one zero, their energies agreed within 0.13 meV per atom in nine of ten, but about one magnetic run in fifty ended in another state."}, "notes": ["A learned potential took the relaxation's first steps, and DFT finished it. No distortion of lower symmetry was looked for, except any that an order of spins or orbitals brings, so the crystal may be unstable against one.", "The hull is built from a list of measured and predicted phases of these elements, in the same method. Most of those were relaxed by a learned potential and then loosely by DFT, which in a few left the potential's cell as it was.", "The states at the Fermi level are averaged over about 0.1 eV.", "A label such as Ba1 counts that element's sites, in the structure's order.", "The formation energy is relative to bcc Ba, hcp Zn and fcc Al.", "Our list of phases has no other structure of this formula, so none was compared."], "structure": {"cell": {"a": 12.565, "b": 4.437, "c": 10.136, "beta": 111.97}, "sites": [["Ba", "2a", 0, 0, 0], ["Ba", "4i", 0.4178, 0, 0.3143], ["Zn", "4i", 0.2996, 0, 0.7056], ["Al", "4i", 0.1783, 0, 0.4379], ["Al", "4i", 0.2641, 0, 0.9409]], "relaxed_in": "r²SCAN", "before_relaxation": {"source": "a calculated one from the Alexandria database", "space_group": "C2/m", "cell": {"a": 12.585, "b": 4.447, "c": 10.195, "beta": 111.82}, "sites": [["Ba", "2a", 0, 0, 0], ["Ba", "4i", 0.415, 0, 0.3133], ["Zn", "4i", 0.3041, 0, 0.7068], ["Al", "4i", 0.1755, 0, 0.439], ["Al", "4i", 0.2655, 0, 0.9422]]}}, "values": {"formation_energy_eV_per_atom": -0.251, "energy_above_hull_meV_per_atom": 40, "cohesive_energy_eV_per_atom": 2.85, "band_gap_eV": 0.0, "states_at_fermi_level_per_eV_per_atom": 0.46, "unenhanced_sommerfeld_coefficient_mJ_per_K2_per_mol_of_atoms": 1.09, "density_g_per_cm3": 4.12, "volume_Å3_per_atom": 29.11, "magnetic_order": "none", "dimensions_of_bonding": 3, "is_polar": false, "nearest_neighbours_Å": {"Zn–Al": 2.57, "Ba–Zn": 3.47, "Ba–Al": 3.52}, "neighbours": {"Ba1": "8 Al (4 at 3.57, 2 at 3.59 and 2 at 4.16 Å), 4 Zn at 3.81 Å and 6 Ba (4 at 4.31 and 2 at 4.44 Å)", "Ba2": "3 Zn (2 at 3.47 and 1 at 3.63 Å), 8 Al at 3.52 to 3.87 Å and 5 Ba (1 at 3.55, 2 at 4.31 and 2 at 4.44 Å)", "Zn": "4 Al (1 at 2.57, 1 at 2.59 and 2 at 2.72 Å) and 5 Ba (2 at 3.47, 1 at 3.63 and 2 at 3.81 Å)", "Al1": "3 Zn (1 at 2.57 and 2 at 2.72 Å), 2 Al at 2.84 Å and 6 Ba at 3.67 to 4.16 Å", "Al2": "1 Zn at 2.59 Å, 2 Al at 2.61 Å and 6 Ba at 3.52 to 3.59 Å"}, "lowest_mixture_of_other_formulas": [{"formula": "Ba7Al10", "space_group": "R-3m", "share_of_atoms": 0.675, "formation_energy_eV_per_atom": -0.299, "structure_is_from": "the Materials Project"}, {"formula": "Ba2Zn9Al", "space_group": "C2", "share_of_atoms": 0.286, "formation_energy_eV_per_atom": -0.272, "structure_is_from": "our own calculations"}, {"formula": "BaZnAl3", "space_group": "I4mm", "share_of_atoms": 0.04, "formation_energy_eV_per_atom": -0.29, "structure_is_by_analogy": true}], "energy_above_that_mixture_meV_per_atom": 40}, "notes_on_the_results": {"notes": ["No lower state came from starting with parallel or opposed spins. The first, coarse run had moments, which died in the relaxation."]}, "run_times": {"relaxation_and_ground_state": ["The learned potential PET-MAD, first guess at the structure, which DFT may not use (9 atoms): 16 s on 4 vCPUs (AMD EPYC).", "r²SCAN single point, 4 runs (9 atoms): from 12 s (144 k-points, light settings) to 15 s (36 k-points, spin-polarised) on 4 vCPUs (AMD EPYC), summing to 52 s.", "r²SCAN single point, 9 runs: from 8 s to 18 s (both of those: 9 atoms, 144 k-points, spin-polarised, light settings) on 16 vCPUs (AMD EPYC), summing to 1.7 min.", "r²SCAN relaxation (9 atoms, 144 k-points, spin-polarised, 6 steps): 20 s on 16 vCPUs (AMD EPYC).", "r²SCAN single point with band energies (9 atoms, 189 k-points, bands at 232 k-points): 11 s on 16 vCPUs (AMD EPYC).", "Together these used 40 vCPU-minutes."]}}